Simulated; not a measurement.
{"formula": "Ba8AgBi5", "space_group": "I-4", "property": "band gap", "method": {"name": "HSE06, without phonons or spin–orbit coupling, but for the values that name the coupling", "program": "dft", "known_error": "In our tests on 56 compounds of Tl, Pb or Bi, HSE06 without spin–orbit coupling missed the measured gap by 0.5 eV on average, and was usually too wide."}, "notes": ["HSE06's band edges were sought on its k-mesh, at points where the ground state's bands lie at or near their edges, and where its own levels pointed to a narrower gap. So a place that symmetry doesn't fix is usually taken from those bands, and is only rough.", "The change that spin–orbit coupling makes to the gap is from HSE06 made self-consistent with it.", "In our tests on 16 gaps under 4 eV, HSE06 with the coupling was 0.2 eV narrower than measured on average, and it can be 1 eV narrower in an ionic crystal.", "Coordinates of k are in the reciprocal axes of the conventional cell.", "The remaining notes are on the crystal's structure and ground state.", "The ground state's two gaps alone don't show whether spin–orbit coupling has inverted the bands."], "values": {"band_gap_eV": 1.12, "gap_type": "indirect", "valence_top_at": "near k = (0.29, 0.04, 0)", "conduction_bottom_at": "zone-boundary point k = (0.5, 0, 0.5)", "least_direct_gap_eV": 1.23, "least_direct_gap_at": "near k = (0.37, 0.26, 0.49)", "band_gap_with_spin_orbit_eV": 0.76, "least_direct_gap_with_spin_orbit_eV": 0.85}, "structure": {"cell": {"a": 10.583, "c": 10.557}, "sites": [["Ba", "8g", 0.0741, 0.1823, 0.312], ["Ba", "8g", 0.0751, 0.3301, 0.9492], ["Ag", "2a", 0, 0, 0], ["Bi", "2c", 0, 0.5, 0.25], ["Bi", "8g", 0.1294, 0.2515, 0.6296]], "relaxed_in": "r²SCAN+rVV10", "starting_structure": "a calculated one from the Alexandria database"}, "ground_state": {"method": "r²SCAN+rVV10", "program": "dft", "energy_above_hull_meV_per_atom": 1, "band_gap_eV": 0.9, "band_gap_with_spin_orbit_eV": 0.58, "magnetic_order": "none"}, "run_times": {"this_property": ["HSE06 single point with band energies, 3 runs (14 atoms): from 24 s (2×2×2 k-mesh, bands at 4 k-points) to 1.9 min (3×3×3 k-mesh, bands at 7 k-points) on 16 vCPUs, summing to 3.1 min.", "HSE06+SOC single point with band energies (14 atoms, 16 k-points, bands at 5 k-points): 5.0 min on 32 vCPUs (AMD EPYC).", "Together these used 3.5 vCPU-hours."]}}